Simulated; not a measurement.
{"formula": "YMn2Al", "space_group": "Pmc2_1", "property": "electric field gradients and quadrupole couplings", "method": {"name": "r²SCAN", "program": "dft", "known_error": "In our tests on 74 crystals, none a known magnet or with a U, 83 quadrupole couplings lay typically 10% from the measured ones, but small ones can be far off, and in four salts with nearly degenerate d orbitals Fe's Mössbauer splittings were mostly 1.6 to 3 times too large."}, "notes": ["The gradients are for atoms at rest. Vzz is the tensor's principal value of largest size. A coupling is the size of eQVzz/h, for the isotope's tabulated quadrupole moment Q (Stone, IAEA, INDC(NDS)-0833, 2021). A site's number counts its element's sites in the structure's order.", "The gradients are those of the magnetic state, whose order, uneven filling of the orbitals or slight distortion can give a site a gradient or an asymmetry that the structure's symmetry forbids. Where it makes a site's atoms differ, the largest is given. An NQR line leaves out the hyperfine field of that order, which would split it.", "The remaining notes are on the crystal's structure and ground state.", "r²SCAN can give a metal moments that are too large, or that the real one lacks, and can choose the wrong order.", "r²SCAN's large moments on Mn made several metals' volumes over 5% too large in our tests."], "caution": "Some of these results are doubtful; see the notes after them.", "structure": {"cell": {"a": 4.218, "b": 7.011, "c": 5.185}, "sites": [["Y", "2a", 0, 0.1793, 0], ["Mn", "2a", 0, 0.3871, 0.4905], ["Mn", "2b", 0.5, 0.4934, 0.7939], ["Al", "2b", 0.5, 0.162, 0.5269]], "relaxed_in": "r²SCAN", "starting_structure": "a calculated one from the Alexandria database"}, "values": {"sites": {"Y": {"Vzz_1e21_V_per_m2": -3.73, "asymmetry": 0.43}, "Mn1": {"Vzz_1e21_V_per_m2": 4.17, "asymmetry": 0.75, "isotope": "55Mn", "quadrupole_coupling_size_MHz": 33.2, "highest_NQR_line_MHz": 9.16}, "Mn2": {"Vzz_1e21_V_per_m2": 4.58, "asymmetry": 0.79, "isotope": "55Mn", "quadrupole_coupling_size_MHz": 36.6, "highest_NQR_line_MHz": 10.0}, "Al": {"Vzz_1e21_V_per_m2": 1.74, "asymmetry": 0.58, "Vzz_axis": "along c", "isotope": "27Al", "quadrupole_coupling_size_MHz": 6.16, "highest_NQR_line_MHz": 1.75}}}, "ground_state": {"method": "r²SCAN", "program": "dft", "energy_above_hull_meV_per_atom": 48, "magnetic_order": "antiferromagnetic"}, "notes_on_the_results": {"notes": ["By Löwdin's projections, Al's p orbital along the axis of Vzz holds 0.84 electrons, and the two across it 0.93 each on average. These counts move charge from anions to cations, so they compare only between sites with like neighbours, and to about 0.03 electron. In our tests an imbalance of under 0.2 electron followed the gradient poorly.", "At Y, Mn1 and Mn2, a coarser mesh of k-points may change the gradient by up to a quarter, or by 0.04 × 10²¹ V/m² where it is small.", "The remaining notes are on the crystal's structure and ground state.", "The crystal's relaxation began in space group Pmma with 8 atoms in the primitive cell, and didn't keep that symmetry.", "Against the structure on which the magnetic orders were first compared, the lowest one's relaxation strains the crystal by up to 2.8% and shifts atoms by up to 0.16 Å."]}, "run_times": {"this_property": ["r²SCAN single point with electric field gradients, 2 runs (16 atoms, spin-polarised): 34 s (288 k-points) and 95 s (594 k-points) on 16 vCPUs (AMD EPYC).", "r²SCAN single point (16 atoms, 288 k-points, spin-polarised): 48 s on 16 vCPUs (AMD EPYC).", "Together these used 47 vCPU-minutes."]}}